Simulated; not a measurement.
{"fragment": "CO", "formula": "CO", "covered_by": "SiCl*, 10 in the cell, or 8.5 a nm²", "face": "CoSi(100)", "about": "Part of a network of reactions for the thermal atomic layer deposition of CoSi on itself. The slab was cut from the crystal at rev-vdW-DF2's lattice (a = 4.419 Å), and is 7.5 Å thick, with its lowest 50% of atoms held and Co and Si outermost. In rev-vdW-DF2 it had the lowest surface energy, by only 1 to 3%, of 29 endings of 6 low-index faces that aren't polar, each in its smallest cell, at chemical potentials midway between those of the film's equilibria with its two neighbouring solids. In rev-vdW-DF2's tests of this slab with Cl, CO and an adatom, a finer k-mesh than the energies' moved an energy of adsorption by up to 0.008 eV (0.5%), a wider cell (where the site was the same) by 0.005 eV (0.3%), and more held layers by 0.01 eV (0.7%), where the percentages are of those energies' mean size. The clean slab has no moment in rev-vdW-DF2, but r²SCAN+rVV10 has a magnetic state that is 20 meV an atom lower, which isn't used.", "method": "Plane-wave PAW DFT in our DFT code. rev-vdW-DF2 made the structures and vibrations, from starts that learned potentials proposed, and r²SCAN+rVV10, optB88-vdW and RPBE are single points on those structures. optB88-vdW is close kin to rev-vdW-DF2, so their agreement shows little. RPBE has no dispersion, so it binds large fragments too weakly, to the slab and to each other. A star marks what is adsorbed. Energies are electronic, with no zero-point energy unless they say so. PET-MAD ran with D3 dispersion. The slab is Co48Si48, with its lowest 48 atoms held, in a cell of 1.17 nm² by 25 Å, with a dipole correction. Its k-mesh is 2×2 shifted for structures and 3×3 for energies, which are extrapolated from a Gaussian smearing of 0.2 eV. Each energy had a search for lower electronic states. rev-vdW-DF2's also tested for a magnet, and the other methods have spin only where it found one. In a bond or a structure the slab's atoms are marked (s) and the layer's (l), and z is from the slab's highest atom under the layer alone. Atoms count as bonded within 1.22 times the sum of their covalent radii plus 0.1 Å, and hollows of different stacking aren't told apart. Wavenumbers are with the slab held still, so by the reduced mass the stretch of a bond to one of its atoms is too low, by up to about half where that atom is much the lighter. The layer is held still too, so the stretch of a heavy atom's bond to one of its light atoms can be several times too low. The layer's copies are spectators, and whatever the equation names is added to them. Every structure has that same count, which stay whole on the slab but are arranged anew, and its energy is taken against the layer alone, as its own search arranged it, which needn't be the lowest way. What is added can squeeze the spectators into the rest of a small cell, which can cost more than on a wide face at this coverage. Only a metal atom that is added, bare or in a complex, may bond to spectators, and not if one of its ligands is their like. Any other bond to one counts as another species, and so as another step. Whether such a layer would form, or last at a process's temperature, isn't tested here.", "the_layer_alone_in_rev-vdW-DF2": {"copies_by_their_bonds": {"Si to 2 Co and 3 Si": 4, "Si to 1 Co and 1 Si": 3, "Si to 2 Co and 2 Si": 2, "Si to 1 Co and 2 Si": 1}, "contacts_of_bonding_length_between_copies": {"Si–Si": 7}}, "known_errors": ["Against 9 binding energies of H, O and small molecules on Ru, Rh and Ir, derived from measurements, the mean absolute error was 0.33 eV (29% of the mean size) in rev-vdW-DF2, 0.49 (43%) in r²SCAN+rVV10, 0.33 (29%) in optB88-vdW and 0.29 (25%) in RPBE. In rev-vdW-DF2, all of them were too strong. RPBE's error is mostly that of NH₃ and two alkanes, which it binds too weakly or not at all. In rev-vdW-DF2, 7 differences between them of over 0.2 eV (0.61 on average) were 25% off, and 100% had the right sign. So rev-vdW-DF2 missed our pass mark (0.2 eV and 25%, with differences under 50% off and 85% right in sign). Trends between faces are barely tested. No measured case had a halogen, a precursor or a large ligand, or was on Mo or a compound.", "That check is of clean faces. Among spectators only two values were checked, water's binding among O on Ru and CO's barrier to burning among O on Rh (with 0.44 of a layer, against the measured 0.5), and the mean absolute error was 0.18 eV (20% of the mean size) in rev-vdW-DF2, 0.33 (37%) in r²SCAN+rVV10, 0.18 (21%) in optB88-vdW and 0.27 (30%) in RPBE. These are too few for a pass.", "A lower arrangement may exist. A fragment that is no step's reactant has seldom had such a start.", "Of 161 random states and tops on covered faces, a search twice as long from another seed found one lower by over 0.1 eV for 29 (18%), by 1.12 eV at most, and only a higher one for 25. It found one for 1 of the 2 that had none.", "In 14 random cases with no spin in the narrower cells, VASP's r²SCAN+rVV10 gave the saddles' heights over their two ends within 0.008 eV of this program's on average (1.0% of their mean size), and 0.04 eV at worst."], "search": "The learned potential PET-MAD relaxed 56 starts, and then 32 changes to the lowest. Some were set aside, as a spectator broke up (17 starts); it bonded to a spectator (5 starts); a spectator rose out of contact with the slab (3 starts). Another learned potential relaxed the lowest again. DFT relaxed 2 of the proposed structures.", "reaction": "CO(g) → CO*", "its_energy_eV": {"covered": {"rev-vdW-DF2": -1.33, "r²SCAN+rVV10": -1.45, "optB88-vdW": -1.26, "RPBE": -0.56, "range": "0.89 eV, 77% of their mean size (0.19 eV without RPBE)", "signs": "agree"}, "clean": {"rev-vdW-DF2": -2.08, "r²SCAN+rVV10": -2.26, "optB88-vdW": -2.04, "RPBE": -1.72}}, "rise_from_the_clean_face_eV": {"rev-vdW-DF2": 0.76, "r²SCAN+rVV10": 0.81, "optB88-vdW": 0.79, "RPBE": 1.16, "range": "0.40 eV, 45% of their mean size (0.05 eV without RPBE)", "signs": "agree"}, "in_rev-vdW-DF2": {"bonded": "C to 1 Co", "bonded_on_the_clean_face": "C to 1 Co", "bonds_to_the_slab_Å": {"C1–Co(s)": [1.75]}, "own_bonds_Å": {"C1–O2": 1.15}, "bader_charge_e": -0.24, "bader_charges_e": {"C1": 0.86, "O2": -1.1}, "work_function_eV": {"the_layer_alone": 5.46, "with_it": 5.52}, "wavenumbers_cm-1": "125 167 430 444 452 1990", "to_the_nearest_spectators_Å": ["C1–Si(l) 2.97", "O2–Cl(l) 3.02", "C1–Cl(l) 3.07"], "structure_Å": "C1 0.00 0.00 1.60; O2 -0.37 -0.30 2.66; Co(s) 0.54 0.41 -0.01; Si(l) 2.63 1.26 1.01; Cl(l) -0.44 -3.30 2.99; Cl(l) -0.20 2.75 2.96"}, "run_times": ["a search for a fragment's layers with the learned potential PET-MAD (132 atoms): 4,840 s on 16 vCPUs (AMD EPYC).", "anneals by molecular dynamics, and relaxations with a learned potential, and not DFT (116 atoms): 110 s on one shared H100.", "relaxations with a learned potential, and not DFT, 2 runs (116 to 118 atoms): 1 to 2 s each on one shared H100.", "rev-vdW-DF2 relaxation of a slab in our DFT code, 7 runs (116 to 118 atoms): 95 to 221 s each on 16 vCPUs (AMD EPYC, Intel Xeon).", "rev-vdW-DF2 single point on a slab in our DFT code, with a search for lower electronic states, 3 runs (116 to 118 atoms): 109 to 1,686 s each on 16 vCPUs (AMD EPYC, Intel Xeon).", "a search for a fragment's poses with the learned potential PET-MAD (98 atoms): 271 s on 16 vCPUs (AMD EPYC).", "a search for a fragment's poses among spectators with the learned potential PET-MAD (118 atoms): 1,064 s on 16 vCPUs (Intel Xeon).", "r²SCAN+rVV10 single point on a slab in our DFT code, with a search for lower electronic states, 2 runs (116 to 118 atoms): 183 to 223 s each on 16 vCPUs (AMD EPYC).", "optB88-vdW single point on a slab in our DFT code, with a search for lower electronic states, 2 runs (116 to 118 atoms): 64 to 80 s each on 16 vCPUs (AMD EPYC).", "RPBE single point on a slab in our DFT code, with a search for lower electronic states, 2 runs (116 to 118 atoms): 73 to 154 s each on 16 vCPUs (AMD EPYC, Intel Xeon).", "rev-vdW-DF2 force constants of an adsorbate by finite differences in our DFT code (118 atoms): 206 s on 16 vCPUs (AMD EPYC)."]}